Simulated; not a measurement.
{"formula": "Ba2ZnGa5", "space_group": "Cmcm", "property": "plasma frequency and Fermi velocity", "method": {"name": "r²SCAN", "program": "The DFT code and BoltzTraP2 26.3.1", "known_error": "In our tests on 28 metals, its plasma frequencies missed the measured ones by 13% in the median and were mostly too high, most of all in the magnets Fe and FeSn, at 1.7 and 2.6 times the measured."}, "notes": ["BoltzTraP2 interpolated the bands from 662 irreducible k-points. The sums over the Fermi surface are at 300 K, without spin–orbit coupling. The plasma frequency is Drude's, unscreened. All electrons are taken to have one mean free path λ, which isn't calculated. Correlations that make electrons heavier are left out."], "values": {"plasma_frequency_eV": 2.34, "rms_fermi_velocity_1e5_m_per_s": 4.45, "resistivity_times_mean_free_path_1e-16_ohm_m2": 42.5, "lowest_plasma_frequency_eV": 1.57, "highest_plasma_frequency_eV": 3.14, "resistivity_times_mean_free_path_along_best_axis_1e-16_ohm_m2": 24.9, "resistivity_times_mean_free_path_along_worst_axis_1e-16_ohm_m2": 89.3}, "structure": {"cell": {"a": 4.389, "b": 20.213, "c": 9.163}, "sites": [["Ba", "4a", 0, 0, 0], ["Ba", "4c", 0, 0.2177, 0.25], ["Zn", "4c", 0, 0.5714, 0.25], ["Ga", "4c", 0, 0.4248, 0.25], ["Ga", "8f", 0, 0.1637, 0.6142], ["Ga", "8f", 0, 0.3667, 0.5091]], "relaxed_in": "r²SCAN", "starting_structure": "a calculated one from the Alexandria database"}, "ground_state": {"method": "r²SCAN", "program": "dft", "energy_above_hull_meV_per_atom": 59, "magnetic_order": "none"}, "notes_on_the_results": {"notes": ["The plasma frequency is 3.14 eV along a, 2.04 along c and 1.57 along b, with a root mean square of 2.34. On their own k-mesh, these sums have 0.27 states per eV and atom at the Fermi level.", "The resistivity times λ is 24.9 × 10⁻¹⁶ Ω m² along a, 51.9 along c and 89.3 along b, with a harmonic mean of 42.5."]}, "run_times": {"this_property": ["r²SCAN single point with band energies, 7 runs (16 atoms, 144 k-points): from 14 s (bands at 45 k-points) to 44 s (bands at 662 k-points) on 16 vCPUs (AMD EPYC), summing to 3.9 min.", "BoltzTraP2, band interpolation and Boltzmann transport, 4 runs (16 atoms, 8 bands): from 2 s (45 irreducible k-points) to 4 s (662 irreducible k-points) on 4 vCPUs (Intel Xeon), summing to 12 s.", "Together these used 63 vCPU-minutes."]}}